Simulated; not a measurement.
{"formula": "Sr2PdPtN", "space_group": "P4/mmm", "property": "Bader charges", "method": {"name": "r²SCAN, with Bader's analysis of the density", "program": "our DFT code", "known_error": "In our tests on over 100 crystals, our DFT code's and VASP's mean charges of an element differed by 0.01 e in the median, and by about 0.3 e at most, in perchlorates, where our DFT code's match a calculation with all the electrons."}, "notes": ["A Bader charge is not an oxidation state: in a salt it's usually smaller, and in an alloy it also counts how the atoms share the space.", "Our own script averages the atoms' charges, and gives any maximum of the density on a bond between two like atoms of a non-metal or metalloid to those atoms.", "Electrons between the atoms, as in an electride, count as an atom's unless the density has a maximum there.", "The values leave out spin–orbit coupling."], "values": {"mean_charges_e": {"Sr": 1.4, "Pd": -1.26, "Pt": -0.26, "N": -1.28}, "mean_basin_volumes_Å3": {"Sr": 18.6, "Pd": 33.8, "Pt": 26.2, "N": 12.3}}, "structure": {"cell": {"a": 5.366, "c": 3.801}, "sites": [["Sr", "2e", 0, 0.5, 0.5], ["Pd", "1a", 0, 0, 0], ["Pt", "1c", 0.5, 0.5, 0], ["N", "1d", 0.5, 0.5, 0.5]], "relaxed_in": "r²SCAN", "starting_structure": "a calculated one from the Alexandria database"}, "ground_state": {"method": "r²SCAN", "program": "our DFT code", "energy_above_hull_meV_per_atom": 84, "magnetic_order": "none"}, "run_times": {"this_property": ["Our DFT code, r²SCAN single point with Bader charges (5 atoms, 784 k-points): 22 s on 4 vCPUs (Intel Xeon)."]}}